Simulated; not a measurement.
{"formula": "Zr4Fe7Si6", "space_group": "Im-3m", "property": "orbital make-up of the electronic states", "method": {"name": "r²SCAN, with Löwdin's projections of the states", "program": "our DFT code", "known_error": "In our tests on 61 crystals, our DFT code and VASP agreed within 0.05 eV on a centre and 1 point on a share nine times in ten, but another choice of orbitals often changes a share by 10 to 60% of itself, and typically moves a centre by 0.1 eV, or by 0.3 for an early metal's d and 0.7 for a metal's p."}, "notes": ["Our DFT code projects the states on free atoms' orbitals, made orthogonal by Löwdin's method, and our own script averages over energy, so counts and shares are approximate.", "A shell's centre is the mean energy of the middle 80% of its filled states, over all its element's atoms, and its marks are the means around their 10% and 90% points. Its count includes its share of the bonds, so a formally empty shell has one too.", "Energies are from the Fermi level, and states are counted down to −12 eV, or −17 for Zr 4d and Si 3p. A shell may have gaps between its marks, so its centre is a mean and needn't be a level. Weight in a distant band can pull a mark far out, and the centre too.", "Densities of states are of both spins, and are converged to about 5%, except beside narrow peaks and in dips. Those at the Fermi level are averaged over about 0.1 eV, so beside a steep edge they take in its tail.", "The rest of the states lies in shells that aren't named, such as most elements' outer s, or in no orbital, as between the atoms. Most metals' empty p shells aren't projected on, so their neighbours' counts and shares take in part of that weight.", "The remaining notes are on the crystal's structure and ground state.", "r²SCAN puts the magnetic metals Cr, Fe and Co too low in energy beside many of their compounds, so one that has been made can seem unstable, most of all where that element is among its competing phases.", "A non-collinear magnetic order, of which none was calculated, may be lower.", "r²SCAN can give a metal moments that are too large, or that the real one lacks, and can choose the wrong order."], "caution": "The crystal's structure or ground state is in some doubt; see the notes after the results.", "values": {"filled_shells": {"Zr 4d": {"electrons_per_atom": 3.3, "centre_eV": -2.61, "lower_mark_eV": -6.3, "upper_mark_eV": -0.7}, "Fe 3d": {"electrons_per_atom": 6.8, "centre_eV": -2.23, "lower_mark_eV": -4.2, "upper_mark_eV": -0.6}, "Si 3p": {"electrons_per_atom": 3.0, "centre_eV": -3.6, "lower_mark_eV": -6.4, "upper_mark_eV": -1.3}}, "states_at_the_fermi_level_per_eV_per_atom": 0.42, "mean_states_per_eV_per_atom_in_ranges_from_the_fermi_level": {"−1.5 to 0 eV": 0.86, "−0.3 to 0 eV": 0.44, "0 to 0.3 eV": 0.52, "0 to 1.5 eV": 0.56}, "shares_at_the_fermi_level_percent": {"Fe 3d": 66, "Zr 4d": 18, "Si 3p": 9, "the rest": 7}, "states_at_the_fermi_level_per_eV_per_atom_of_its_element": {"Zr 4d": 0.32, "Fe 3d": 0.67, "Si 3p": 0.11}}, "structure": {"cell": {"a": 7.843}, "sites": [["Zr", "8c", 0.25, 0.25, 0.25], ["Fe", "2a", 0, 0, 0], ["Fe", "12d", 0.25, 0, 0.5], ["Si", "12e", 0.3244, 0, 0]], "relaxed_in": "r²SCAN", "starting_structure": "a calculated one from the Alexandria database"}, "ground_state": {"method": "r²SCAN", "program": "our DFT code", "energy_above_hull_meV_per_atom": 80, "magnetic_order": "antiferromagnetic", "kind_of_order_is_decided_in_this_method": false}, "notes_on_the_results": {"notes": ["Within 1.5 eV of the Fermi level the density of states, per eV and atom and averaged over about 0.1 eV, is highest (1.12) at −0.50 eV. Within 1.5 eV of the Fermi level it is lowest (0.39) at −0.10 eV.", "The remaining notes are on the crystal's structure and ground state.", "The magnetic order is undecided, since the lowest states are too close to rank with confidence.", "In its magnetic order, a distortion strains the crystal by up to 0.5% and shifts atoms by up to 0.02 Å, which is averaged out in the structure that is given."]}, "run_times": {"this_property": ["Our DFT code, r²SCAN single point with density of states (34 atoms, 5×5×5 k-mesh, 9×9×9 k-mesh for the density of states, spin-polarised): 2.9 min on 16 vCPUs (AMD EPYC)."]}}